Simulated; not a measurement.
{"formula": "Sr2TiIrO6", "space_group": "C2/m", "property": "magnetic moments under pressure", "method": {"name": "r²SCAN, from cells of slightly less and more volume with the shape and atoms relaxed, at 0 K", "program": "dft", "known_error": "In our tests of r²SCAN on three strongly magnetic metals, the net moment's fall with pressure was within 12% of the measured one in two of them, but three times too small in YFe₂, and in 29 crystals whose d ln m/d ln V was 1 or more, another meta-GGA found no magnetic order in half, and typically differed by a factor of two in the rest."}, "notes": ["The values leave out spin–orbit coupling.", "The remaining notes are on the crystal's structure and ground state.", "Without a U, r²SCAN can turn an insulating oxide or halide with moments into a metal.", "r²SCAN can give a metal moments that are too large, or that the real one lacks, and can choose the wrong order."], "caution": "Some of these results are doubtful; see the notes after them.", "structure": {"cell": {"a": 9.602, "b": 5.538, "c": 5.563, "beta": 125.4}, "sites": [["Sr", "4i", 0.2498, 0, 0.7505], ["Ti", "2a", 0, 0, 0], ["Ir", "2d", 0, 0.5, 0.5], ["O", "4i", 0.2474, 0, 0.2802], ["O", "8j", 0.0167, 0.2477, 0.7695]], "relaxed_in": "r²SCAN", "starting_structure": "a calculated one, made by putting other elements into a structure from the Materials Project or the Crystallography Open Database and relaxing it with the learned potential PET-OMat"}, "values": {"log_moment_slope_with_log_volume": null, "hydrostatic_bulk_modulus_GPa": null}, "ground_state": {"method": "r²SCAN", "program": "dft", "energy_above_hull_meV_per_atom": 0, "magnetic_order": "ferromagnetic"}, "notes_on_the_results": {"notes": ["Under pressure the cell shears or folds, by up to 7.6%, so no slope is given.", "Its elastic constants didn't settle whether the structure is mechanically stable, and these results are for it with its symmetry kept.", "The remaining notes are on the crystal's structure and ground state.", "The crystal's relaxation began in space group P-1 with 10 atoms in the primitive cell, and ended within 0.03 Å of the higher symmetry of space group C2/m.", "The moments vanish in a run with spin–orbit coupling, so the magnetic order that is given may exist only without it."]}, "run_times": {"this_property": ["r²SCAN relaxation in a fixed cell, 9 runs (10 atoms, 9×9×9 k-mesh, spin-polarised): from 55 s (3 steps) to 3.6 min (11 steps) on 16 vCPUs (AMD EPYC), summing to 19 min."]}}